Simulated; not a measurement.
{"formula": "C20H28N4NiO14", "space_group": "P-1", "property": "Bader charges", "method": {"name": "r²SCAN+rVV10, with Bader's analysis of the density", "program": "our DFT code", "known_error": "In our tests on over 100 crystals, our DFT code's and VASP's mean charges of an element differed by 0.01 e in the median, and by about 0.3 e at most, in perchlorates, where our DFT code's match a calculation with all the electrons."}, "notes": ["Sites are numbered by element in the order of the structure's list, and are given only where an element's atoms differ by 0.05 e or more.", "A Bader charge is not an oxidation state: in a salt it's usually smaller, and in an alloy it also counts how the atoms share the space.", "Our own script averages the atoms' charges, and gives any maximum of the density on a bond between two like atoms of a non-metal or metalloid to those atoms.", "The remaining notes are on the crystal's structure and ground state.", "Without a U, the gap in r²SCAN+rVV10 of a compound with moments on an open d shell can be several times too narrow.", "r²SCAN+rVV10 can choose the wrong magnetic order, or give one to a crystal that really has none."], "caution": "The crystal's structure or ground state is in some doubt; see the notes after the results.", "values": {"mean_charges_e": {"N": -1.35, "H": 0.42, "Ni": 1.36, "C": 0.5, "O": -1.27}, "charges_of_unlike_sites_e": {"H1": 0.64, "H2": 0.13, "H3": 0.53, "H4": 0.11, "H5": 0.64, "H6": 0.1, "H7": 0.51, "H8": 0.15, "H9": 0.07, "H10": 0.49, "H11": 0.64, "H12": 0.63, "H13": 0.64, "H14": 0.62, "C1": 0.47, "C2": 0.02, "C3": 0.44, "C4": 0.6, "C5": 0.02, "C6": 1.75, "C7": -0.03, "C8": -0.03, "C9": 1.76, "C10": -0.03}, "mean_basin_volumes_Å3": {"N": 15.6, "H": 3.4, "Ni": 8.9, "C": 8.8, "O": 16.4}}, "structure": {"cell": {"a": 7.003, "b": 9.157, "c": 10.55, "alpha": 114.84, "beta": 106.99, "gamma": 93.77}, "sites": [["N", "2i", 0.1223, 0.5096, 0.2277], ["N", "2i", 0.2655, 1.0039, 0.5168], ["H", "2i", 0.0625, 0.9101, 0.7702], ["H", "2i", 0.0653, 0.4629, 0.3895], ["H", "2i", 0.1057, 0.3868, 0.159], ["H", "2i", 0.1423, 0.7604, 0.5719], ["H", "2i", 0.1645, 0.1944, 0.2933], ["H", "2i", 0.185, 0.5714, 0.074], ["H", "2i", 0.2636, 0.0435, 0.6224], ["H", "2i", 0.2619, 0.8705, 0.2366], ["H", "2i", 0.2415, 0.3449, 0.746], ["H", "2i", 0.3202, 0.0853, 0.4869], ["H", "2i", 0.3238, 0.8775, 0.9841], ["H", "2i", 0.3932, 0.0482, 0.1203], ["H", "2i", 0.3906, 0.3598, 0.5244], ["H", "2i", 0.4824, 0.3074, 0.4007], ["Ni", "1a", 0, 0, 0], ["C", "2i", 0.1073, 0.5601, 0.3638], ["C", "2i", 0.147, 0.7237, 0.4612], ["C", "2i", 0.1763, 0.621, 0.1844], ["C", "2i", 0.2114, 0.8438, 0.4216], ["C", "2i", 0.2195, 0.786, 0.2762], ["C", "2i", 0.2383, 0.1914, 0.9108], ["C", "2i", 0.3565, 0.4127, 0.857], ["C", "2i", 0.3839, 0.3465, 0.9564], ["C", "2i", 0.4298, 0.6407, 0.7932], ["C", "2i", 0.4695, 0.5667, 0.8993], ["O", "2i", 0.0286, 0.1638, 0.2143], ["O", "2i", 0.1447, 0.1993, 0.9992], ["O", "2i", 0.2117, 0.0693, 0.7888], ["O", "2i", 0.2843, 0.948, 0.0692], ["O", "2i", 0.3877, 0.2624, 0.4345], ["O", "2i", 0.4069, 0.5509, 0.6591], ["O", "2i", 0.4204, 0.7905, 0.846]], "relaxed_in": "r²SCAN+rVV10", "starting_structure": "a measured one from the Crystallography Open Database"}, "ground_state": {"method": "r²SCAN+rVV10", "program": "our DFT code", "energy_above_hull_meV_per_atom": 121, "magnetic_order": "ferromagnetic", "kind_of_order_is_decided_in_this_method": false}, "notes_on_the_results": {"notes": ["The remaining notes are on the crystal's structure and ground state.", "Its volume ends 5% smaller than in the measured structure from which it began. The calculation leaves out thermal and zero-point expansion.", "The magnetic order is undecided, since the lowest states are too close to rank with confidence. The spins lie 7.0 Å or more apart and hardly couple, so they would be paramagnetic at all but the lowest temperatures.", "The gap depends on the order: in r²SCAN+rVV10 and on the same k-points, another state, with opposed spins and no net moment, has a gap that is 0.08 eV wider."]}, "run_times": {"this_property": ["Our DFT code, r²SCAN+rVV10 single point with Bader charges (67 atoms, 96 k-points, spin-polarised): 2.6 min on 16 vCPUs (AMD EPYC)."]}}